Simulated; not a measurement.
{"formula": "La4IrGe3", "space_group": "Pmm2", "property": "Mössbauer parameters", "of": {"nucleus": "193Ir"}, "method": {"name": "r²SCAN", "program": "dft", "known_error": "These runs use the DFT code's usual PAW data, as the ground state did."}, "notes": ["The hyperfine field rests on the calculated magnetic order, leaves out its orbital and dipolar parts, which can be as large, and isn't given as a value. It has hardly been tested at this nucleus, and may be several times off.", "Spin–orbit coupling is left out, which can move the gradients at and beside Ir. In our tests it moved some heavy elements' by next to nothing, and Bi's in Bi₂Se₃ by over half.", "The gradients are those of the magnetic state, whose order, uneven filling of the orbitals or slight distortion can give a site a gradient or an asymmetry that the structure's symmetry forbids.", "Where the asymmetry is near 1, the signs and Vzz's axis say little."], "caution": "The crystal's structure or ground state is in some doubt; see the notes after the results.", "structure": {"cell": {"a": 4.217, "b": 4.466, "c": 11.179}, "sites": [["La", "1a", 0, 0, 0], ["La", "1b", 0, 0.5, 0.4803], ["La", "1c", 0.5, 0, 0.7045], ["La", "1d", 0.5, 0.5, 0.2138], ["Ir", "1a", 0, 0, 0.2718], ["Ge", "1b", 0, 0.5, 0.7724], ["Ge", "1c", 0.5, 0, 0.4124], ["Ge", "1d", 0.5, 0.5, 0.922]], "relaxed_in": "r²SCAN", "starting_structure": "a calculated one from the Alexandria database"}, "values": {"sites": {"Ir": {"isomer_shift_mm_per_s": 1.42, "quadrupole_splitting_mm_per_s": -3.34, "Vzz_1e21_V_per_m2": -19.0, "asymmetry": 0.95, "Vzz_axis": "along a", "contact_hyperfine_field_T": null}}}, "ground_state": {"method": "r²SCAN", "program": "dft", "energy_above_hull_meV_per_atom": 86, "magnetic_order": "ferromagnetic", "kind_of_order_is_decided_in_this_method": false}, "notes_on_the_results": {"notes": ["The parameters are for atoms at rest. Velocities are for the γ ray of 73 keV. The splitting has the sign of eQVzz, for the ground level's tabulated quadrupole moment Q of +751 mb (Stone, IAEA, INDC(NDS)-0833, 2021).", "At Ir the calculation gives a contact hyperfine field of −10.0 T, counted as positive along the crystal's net spin moment.", "By Löwdin's projections in the DFT code, Ir's d orbitals hold 8.07 electrons, and dxy + dx²−y² − (dxz + dyz)/2 − dz² is +0.06, with z along the axis of Vzz. These counts move charge from anions to cations, so they compare only between sites with like neighbours, and to about 0.03 electron. A positive imbalance makes Vzz more positive, but uneven p orbitals, which aren't counted, often outweigh it.", "The isomer shift is against Ir metal, from the density at the nucleus by a straight line that is fitted to the measured shifts of 7 sites. So few sites make the known error itself unsure, and five of them are complex ions, which we calculated in salts of our own choice.", "The remaining notes are on the crystal's structure and ground state.", "The magnetic order is undecided, since a rougher run with opposed spins, which are slight within the atomic spheres, ended near or below parallel spins and wasn't followed up. DFT often gives a metal weak moments that the real one lacks, so this one's may not be real."]}, "run_times": {"this_property": ["r²SCAN single point with electric field gradients (8 atoms, 1,820 k-points, spin-polarised): 3.6 min on 16 vCPUs (Intel Xeon).", "r²SCAN single point with electric field gradients on a coarser k-mesh as a check (8 atoms, 880 k-points, spin-polarised): 3.3 min on 16 vCPUs (Intel Xeon).", "r²SCAN single point (8 atoms, 432 k-points, spin-polarised): 85 s on 16 vCPUs (AMD EPYC).", "Together these used 2.2 vCPU-hours."]}}